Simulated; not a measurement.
{"formula": "Ba3Pt3Ga8", "space_group": "Immm", "property": "relaxed structure and formation energy", "method": {"name": "r²SCAN", "program": "our DFT code", "known_error": "On alloys and other crystals with few anions or none in our tests, it missed measured formation enthalpies by 0.05 eV per atom and volumes by 1.5% on average. Its competing phases and elements may have used any of our builds. Put on one zero, their energies agreed within 0.13 meV per atom in nine of ten, but about one magnetic run in fifty ended in another state."}, "notes": ["The values with spin–orbit coupling rest on a further run, with no atom moved. All the others leave it out. In our tests on six compounds, our DFT code and VASP differed by 0.01 eV per atom on average in the coupling's effect on the formation energy.", "The hull is built from a list of measured and predicted phases of these elements, in the same method. Most of those were relaxed by a learned potential and then loosely by DFT, which in a few left the potential's cell as it was.", "In our tests the cohesive energies of 22 transition metals missed by 0.4 eV per atom on average, and a compound carries its elements' errors in proportion.", "The states at the Fermi level are averaged over about 0.1 eV.", "A label such as Ba1 counts that element's sites, in the structure's order.", "The formation energy is relative to bcc Ba, fcc Pt and α-Ga.", "Our list of phases has no other structure of this formula, so none was compared."], "caution": "Some of these results are doubtful; see the notes after them.", "structure": {"cell": {"a": 4.411, "b": 11.445, "c": 12.597}, "sites": [["Ba", "2a", 0, 0, 0], ["Ba", "4i", 0, 0, 0.3215], ["Pt", "2d", 0.5, 0, 0.5], ["Pt", "4h", 0, 0.2556, 0.5], ["Ga", "8l", 0, 0.2962, 0.1054], ["Ga", "8l", 0, 0.3275, 0.3132]], "relaxed_in": "r²SCAN", "before_relaxation": {"source": "a guess, made by putting other elements into a known structure and scaling its cell", "space_group": "Immm", "cell": {"a": 4.555, "b": 10.513, "c": 13.443}, "sites": [["Ba", "2a", 0, 0, 0], ["Ba", "4i", 0, 0, 0.3228], ["Pt", "2d", 0.5, 0, 0.5], ["Pt", "4h", 0, 0.2307, 0.5], ["Ga", "8l", 0, 0.2822, 0.123], ["Ga", "8l", 0, 0.3651, 0.3248]]}}, "values": {"formation_energy_eV_per_atom": -0.654, "energy_above_hull_meV_per_atom": 83, "cohesive_energy_eV_per_atom": 3.93, "band_gap_eV": 0.0, "states_at_fermi_level_per_eV_per_atom": 0.26, "unenhanced_sommerfeld_coefficient_mJ_per_K2_per_mol_of_atoms": 0.61, "density_g_per_cm3": 8.12, "volume_Å3_per_atom": 22.71, "magnetic_order": "none", "formation_energy_with_spin_orbit_eV_per_atom": -0.637, "band_gap_with_spin_orbit_eV": 0.0, "states_at_fermi_level_with_spin_orbit_per_eV_per_atom": 0.26, "dimensions_of_bonding": 3, "is_polar": false, "nearest_neighbours_Å": {"Pt–Ga": 2.49, "Ba–Pt": 3.15}, "neighbours": {"Ba1": "4 Pt at 3.56 Å, 12 Ga (4 at 3.64 and 8 at 3.78 Å) and 4 Ba (2 at 4.05 and 2 at 4.41 Å)", "Ba2": "4 Pt (2 at 3.15 and 2 at 3.69 Å), 10 Ga (4 at 3.34, 4 at 3.41 and 2 at 3.75 Å) and 1 Ba at 4.05 Å", "Pt1": "4 Ga at 2.68 Å and 4 Ba at 3.15 Å", "Pt2": "6 Ga (2 at 2.49 and 4 at 2.64 Å), 4 Ba (2 at 3.56 and 2 at 3.69 Å) and 2 Pt at 3.66 Å [distorted icosahedron]", "Ga1": "3 Pt (2 at 2.64 and 1 at 2.68 Å), 4 Ga (1 at 2.64, 1 at 2.66 and 2 at 2.81 Å) and 3 Ba (2 at 3.34 and 1 at 3.64 Å)", "Ga2": "1 Pt at 2.49 Å, 3 Ga (1 at 2.64 and 2 at 2.81 Å) and 5 Ba (2 at 3.41, 1 at 3.75 and 2 at 3.78 Å) [2 more Ga at 3.25 Å]"}, "lowest_mixture_of_other_formulas": [{"formula": "BaGa4", "space_group": "I4/mmm", "share_of_atoms": 0.446, "formation_energy_eV_per_atom": -0.509, "structure_is_from": "the Materials Project"}, {"formula": "BaPt2Ga2", "space_group": "P2_1/c", "share_of_atoms": 0.446, "formation_energy_eV_per_atom": -0.92, "structure_is_from": "the Materials Project"}, {"formula": "BaPtGa", "space_group": "P2_13", "share_of_atoms": 0.107, "formation_energy_eV_per_atom": -0.92, "structure_is_from": "OQMD"}], "energy_above_that_mixture_meV_per_atom": 83}, "notes_on_the_results": {"notes": ["DFT reaches this structure both by itself and after a learned potential has taken the relaxation's first steps. No distortion of lower symmetry was looked for, except any that an order of spins or orbitals brings, so the crystal may be unstable against one.", "The crystal's relaxation moved far from the starting structure.", "No moments survive from a start with parallel spins.", "Its electrons could fill whole bands, but these overlap the next by at least 1.64 eV."]}, "run_times": {"relaxation_and_ground_state": ["The learned potential PET-MAD, first guess at the structure, which DFT may not use (14 atoms): 15 s on 4 vCPUs (AMD EPYC).", "Our DFT code, r²SCAN single point, 4 runs (14 atoms): from 13 s (96 k-points, light settings) to 25 s (96 k-points, spin-polarised, light settings) on 4 vCPUs (AMD EPYC), summing to 83 s.", "Our DFT code, r²SCAN single point (14 atoms, 288 k-points): 12 s on 16 vCPUs (AMD EPYC).", "Our DFT code, r²SCAN relaxation, 4 runs (14 atoms): from 7 s (48 k-points, 5 steps) to 18 s (288 k-points, 4 steps) on 16 vCPUs, summing to 50 s.", "Our DFT code, r²SCAN single point with band energies (14 atoms, 160 k-points, bands at 126 k-points): 20 s on 16 vCPUs (AMD EPYC).", "Our DFT code, r²SCAN single point with density of states (14 atoms, 81 k-points, 648-point k-mesh for the density of states): 18 s on 16 vCPUs (AMD EPYC).", "Our DFT code, r²SCAN+SOC single point with density of states (14 atoms, 81 k-points, 648-point k-mesh for the density of states): 42 s on 16 vCPUs (AMD EPYC).", "Together these used 44 vCPU-minutes."]}}